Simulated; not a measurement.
{"formula": "SrLa2ThN4", "space_group": "Fmm2", "property": "electric field gradients and quadrupole couplings", "method": {"name": "r²SCAN", "program": "dft", "known_error": "In our tests on 74 crystals, 83 quadrupole couplings of various elements lay typically 10% from the measured ones, and within 25% four times in five, though small ones can be far off."}, "notes": ["The gradients are for atoms at rest. Vzz is the tensor's principal value of largest size. A coupling is the size of eQVzz/h, for the isotope's tabulated quadrupole moment Q (Stone, IAEA, INDC(NDS)-0833, 2021). A site's number counts its element's sites in the structure's order.", "Spin–orbit coupling is left out, which can move the gradients at and beside Th. In our tests it moved some heavy elements' by next to nothing, and Bi's in Bi₂Se₃ by over half.", "We haven't compared a gradient at Th with measurement, so the known error doesn't cover it.", "The remaining notes are on the crystal's structure and ground state.", "With spin–orbit coupling a gap in r²SCAN is usually too narrow, so it needn't be nearer the real one than the gap without."], "caution": "Some of these results are doubtful; see the notes after them.", "values": {"sites": {"Sr": {"Vzz_1e21_V_per_m2": 8.94, "asymmetry": 0.2, "isotope": "87Sr", "quadrupole_coupling_size_MHz": 65.9, "highest_NQR_line_MHz": 10.9}, "La": {"Vzz_1e21_V_per_m2": -2.59, "asymmetry": 0.79, "isotope": "139La", "quadrupole_coupling_size_MHz": 12.9, "highest_NQR_line_MHz": 2.58}, "Th": {"Vzz_1e21_V_per_m2": -36.5, "asymmetry": 0.17, "isotope": "229Th", "quadrupole_coupling_size_MHz": 2743, "highest_NQR_line_MHz": 818}, "N1": {"Vzz_1e21_V_per_m2": -1.07, "asymmetry": 0.64, "Vzz_axis": "at 21° to its shortest bond (to Th)", "isotope": "14N", "quadrupole_coupling_size_MHz": 0.528, "highest_NQR_line_MHz": 0.48}, "N2": {"Vzz_1e21_V_per_m2": 0.84, "asymmetry": 0.88, "Vzz_axis": "towards a neighbouring Sr", "isotope": "14N", "quadrupole_coupling_size_MHz": 0.418, "highest_NQR_line_MHz": 0.405}}}, "structure": {"cell": {"a": 7.476, "b": 10.611, "c": 7.463}, "sites": [["Sr", "4a", 0, 0, 0], ["La", "8b", 0.25, 0.25, 0.2467], ["Th", "4a", 0, 0, 0.4914], ["N", "8c", 0, 0.2265, 0.5168], ["N", "8d", 0.2364, 0, 0.2706]], "relaxed_in": "r²SCAN", "starting_structure": "a calculated one, made by putting other elements into a structure from the Materials Project or the Crystallography Open Database and relaxing it with the learned potential PET-OMat"}, "ground_state": {"method": "r²SCAN", "program": "dft", "energy_above_hull_meV_per_atom": 22, "magnetic_order": "none"}, "notes_on_the_results": {"notes": ["By Löwdin's projections, N1's p orbital along the axis of Vzz holds 1.41 electrons, and the two across it 1.37 each on average; N2's p orbital along the axis of Vzz holds 1.39 electrons, and the two across it 1.39 each on average. These counts move charge from anions to cations, so they compare only between sites with like neighbours, and to about 0.03 electron. In our tests an imbalance of under 0.2 electron followed the gradient poorly.", "Where the asymmetry is near 1, Vzz's sign and axis say little.", "The remaining notes are on the crystal's structure and ground state.", "At its size, the gap in r²SCAN is typically 20 to 40% too narrow, by our tests, and can be under half the real one."]}, "run_times": {"this_property": ["r²SCAN single point with electric field gradients (8 atoms, 245 k-points): 14 s on 4 vCPUs (Intel Xeon).", "r²SCAN single point (8 atoms, 245 k-points): 21 s on 4 vCPUs (Intel Xeon).", "Together these used 2.3 vCPU-minutes."]}}